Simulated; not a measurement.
{"formula": "LaSeF", "space_group": "P-6m2", "property": "Seebeck coefficient against doping and temperature", "of": {"carriers": "holes"}, "method": {"name": "Boltzmann equation at a constant relaxation time, on r²SCAN's bands with spin–orbit coupling", "program": "The DFT code and BoltzTraP2 26.3.1", "known_error": "In our only tests with gaps over 1 eV in r²SCAN, on three oxides and TiCoSb, whose gaps reach 2.2 eV, it fell short of all 14 measured coefficients, typically by a third."}, "notes": ["BoltzTraP2 interpolated the bands from 83 k-points that symmetry leaves distinct, and misses further points near the edges by about 1 meV.", "Each mass is that of one parabolic band with as many holes and the same conductivity or Seebeck coefficient.", "The values without an axis are for grains of all orientations side by side.", "While one sign of carrier conducts, the coefficient depends on how the relaxation time changes with energy, and not on its length. The second set of values has scattering in proportion to the density of states, which in doped crystals missed measurements by more, nearly always falling short, and sometimes had the wrong sign.", "Doping only moves the Fermi level in the static crystal's bands, which is crude at 10²¹ per cm³. Phonon drag and polarons are left out, and whether the crystal can be so doped or so heated isn't calculated.", "The remaining notes are on the crystal's structure and ground state.", "The gap in r²SCAN is typically 20 to 30% too narrow, by our tests."], "caution": "Some of these results are doubtful; see the notes after them.", "structure": {"cell": {"a": 4.199, "c": 4.206}, "sites": [["La", "1a", 0, 0, 0], ["Se", "1d", "1/3", "2/3", 0.5], ["F", "1e", "2/3", "1/3", 0]], "relaxed_in": "r²SCAN", "starting_structure": "a calculated one from the Alexandria database"}, "values": {"net_doping_per_cm3": [1e+18, 1e+19, 1e+20, 1e+21], "seebeck_coefficient_microvolt_per_K": {"300 K": [473, 284, 141, 48], "600 K": [612, 416, 234, 94], "900 K": [685, 488, 296, 135]}, "seebeck_coefficient_with_scattering_by_density_of_states_microvolt_per_K": {"300 K": [380, 192, 64, 21], "600 K": [507, 312, 143, 45], "900 K": [585, 388, 203, 68]}, "seebeck_coefficient_by_axis_microvolt_per_K": {"a": {"300 K": [462, 272, 133, 48], "600 K": [603, 407, 228, 94], "900 K": [681, 483, 293, 136]}, "c": {"300 K": [506, 315, 158, 48], "600 K": [630, 433, 245, 94], "900 K": [694, 496, 302, 134]}}, "conductivity_over_relaxation_time_1e18_per_ohm_m_s": {"300 K": [0.03, 0.29, 2.5, 22], "600 K": [0.025, 0.25, 2.4, 21], "900 K": [0.023, 0.23, 2.2, 20]}, "conductivity_over_relaxation_time_by_axis_1e18_per_ohm_m_s": {"a": {"300 K": [0.034, 0.32, 2.6, 21], "600 K": [0.026, 0.25, 2.4, 20], "900 K": [0.023, 0.23, 2.2, 19]}, "c": {"300 K": [0.023, 0.23, 2.4, 23], "600 K": [0.024, 0.24, 2.4, 22], "900 K": [0.023, 0.23, 2.3, 21]}}, "undoped_seebeck_coefficient_microvolt_per_K": {"900 K": -412}, "undoped_seebeck_coefficient_with_scattering_by_density_of_states_microvolt_per_K": {"900 K": -820}, "undoped_seebeck_coefficient_by_axis_microvolt_per_K": {"a": {"900 K": -382}, "c": {"900 K": -462}}, "undoped_conductivity_over_relaxation_time_1e18_per_ohm_m_s": {"900 K": 0.00022}, "undoped_conductivity_over_relaxation_time_by_axis_1e18_per_ohm_m_s": {"a": {"900 K": 0.00021}, "c": {"900 K": 0.00024}}, "undoped_carriers_of_each_sign_per_cm3": {"900 K": 2800000000000000.0}, "fermi_level_below_the_valence_band_top_eV": {"300 K": [-0.07, -0.01, 0.07, 0.26], "600 K": [-0.22, -0.1, 0.03, 0.25], "900 K": [-0.4, -0.22, -0.03, 0.22]}, "conductivity_mass_in_electron_masses": {"300 K": [0.93, 0.96, 1.1, 1.3], "600 K": [1.1, 1.1, 1.2, 1.4], "900 K": [1.2, 1.2, 1.3, 1.4]}, "seebeck_mass_in_electron_masses": {"300 K": [0.86, 0.89, 1.2, 1.6], "600 K": [1.2, 1.3, 1.4, 1.7], "900 K": [1.5, 1.5, 1.5, 1.8]}, "highest_power_factor_over_relaxation_time_1e10_W_per_m_K2_s": {"300 K": 6.1, "600 K": 19, "900 K": 37}, "doping_at_that_power_factor_per_cm3": {"300 K": 3e+20, "600 K": 7e+20, "900 K": 1e+21}, "seebeck_coefficient_at_that_power_factor_microvolt_per_K": {"300 K": 90, "600 K": 115, "900 K": 135}, "with_a_coefficient_of_at_least_100_microvolt_per_K": {"highest_power_factor_over_relaxation_time_1e10_W_per_m_K2_s": {"300 K": 6.0}, "doping_at_that_power_factor_per_cm3": {"300 K": 3e+20}, "seebeck_coefficient_at_that_power_factor_microvolt_per_K": {"300 K": 100}}, "gap_of_these_bands_eV": 1.59}, "ground_state": {"method": "r²SCAN", "program": "dft", "energy_above_hull_meV_per_atom": 16, "magnetic_order": "none"}, "notes_on_the_results": {"notes": ["The bands have a gap of 1.59 eV, against a gap of 1.73 eV without spin–orbit coupling. r²SCAN puts empty f bands too low and filled ones too high, so these results would be unreliable if the narrow f bands of La lay near a band edge, which this calculation doesn't tell.", "Within 0.3 eV of their top, the valence bands have maxima at Γ (one valley) and at Γ (one valley, 0.08 eV lower).", "The undoped values hang on the gap, and the coefficient above all on the assumption that electrons and holes have the same relaxation time. At 900 K they hold only for a perfect crystal, since a real one's defects can outnumber so few carriers. At 900 K the coefficient can be tens of μV/K off, since the sums count no state over 18 kT from the Fermi level. At 300 and 600 K the gap is too wide for the sums to give them.", "The highest power factor is sought among the dopings of 10¹⁷ to 10²¹ per cm³ that give the coefficient the carriers' own sign, and leave the Fermi level within 0.5 eV of the gap. At 900 K it is still rising at one of those limits. At 300 K its coefficient is under 100 μV/K in size, so the carriers' own conduction of heat would leave a poor thermoelectric.", "The remaining notes are on the crystal's structure and ground state.", "The crystal lies 16 meV per atom above another structure of this formula, one from the Materials Project in space group P6_3/mmc."]}, "run_times": {"this_property": ["r²SCAN+SOC single point with band energies, 3 runs (3 atoms, 6×6×6 k-mesh): from 11 s (bands at 37 k-points) to 26 s (bands at 60 k-points) on 4 vCPUs (Intel Xeon), summing to 50 s.", "BoltzTraP2, band interpolation and Boltzmann transport (3 atoms, 8 bands, 83 irreducible k-points): 10 s on 4 vCPUs (AMD EPYC).", "BoltzTraP2, band interpolation and search for valleys (3 atoms, 8 bands, 83 irreducible k-points): 5 s on 4 vCPUs (AMD EPYC).", "Together these used 4.3 vCPU-minutes."]}}